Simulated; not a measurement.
{"material": "amorphous Cu₇₀Zr₁₈Si₁₂", "family": "amorphous metals", "design": {"base": "Cu", "second": "Si", "second_percent": 12, "third": "Zr", "third_percent": 18, "fourth": null, "fourth_percent": 0}, "nominal_atomic_percent": {"Cu": 70.0, "Si": 12.0, "Zr": 18.0}, "method": "One cell of this glass, which learned potentials quenched from the melt and DFT then relaxed. One cell's values scatter about the glass's. So fast a quench leaves more disorder than a real glass has, and the composition may really crystallise or unmix. VASP then calculated the cells in r²SCAN at one k-point, without spin. A cell counts as relaxed if no force is over 0.15 eV/Å. For the moduli, our DFT code relaxed the atoms of this cell further, to a tolerance of 0.01 eV/Å, in r²SCAN at one k-point, at VASP's volume and with spin treated as in VASP. No atom moved by more than 0.02 Å. Our DFT code then relaxed the atoms again under each of six strains, at ±1%. A cell gives no moduli if an atom then moves by over 0.15 Å. One k-point is coarse for a metal, so a finer mesh could move the moduli either way. The moduli are Voigt's averages, an upper bound. Neighbours are counted within the mean of their solid-angle shells, and their means are over the atoms. The mean bond length averages each kind of bond's median. The formation energy is from the elements' crystals and molecules, whose runs had their own cutoff and k-meshes, with no correction.", "check_against_measurements": {"summary": "Against measurements on amorphous metals, this method's mean error, and its root-mean-square error in a change, were: density 3% high and 9% (31 cases); Young's modulus 9% low and 17% (58 cases, and 2 with no value). Over amorphous materials of all sorts, they were 1% high and 2% for 50 bond lengths, and 1% high and 13% for 53 coordination numbers. No formation energy or thermal conductivity was compared. Magnetisations were compared almost only for alloys rich in Fe, Co and Ni. The spins start parallel, so a dilute alloy can keep a moment here and really be no ferromagnet, as Co₄₅Y₅₅ did, with 0.12 T. Moduli for which DFT relaxed the atoms under strain, as here, weren't compared with measurements. In those that were, a learned potential proposed how the atoms shift, which relaxes them less fully, and so gives stiffer values. So this record's method is probably further below measured moduli, on average, than that comparison shows.", "properties": {"density": {"bar": "missed, with an error in a change of 9%, against a bar of 5.5% and 80% for predicting no change", "least_change_taken_as_resolved": "10%"}, "Young's modulus": {"bar": "unchecked", "least_change_taken_as_resolved": "22%"}}}, "known_limit": "The mean bond length averages each kind of bond's median length, by their numbers. So it isn't a true mean, and can't show a tail of long bonds.", "atoms_in_the_cell": {"Cu": 70, "Si": 12, "Zr": 18}, "density_g_per_cm3": 7.77, "youngs_modulus_gpa": 104.329, "mean_coordination": 11.96, "mean_bond_length_angstrom": 2.663, "formation_energy_ev_per_atom": -0.152, "bulk_modulus_gpa": 146.951, "shear_modulus_gpa": 37.755, "failures": [], "structure_from_the_learned_potential": {"cubic_cell_side_angstrom": 11.126, "positions_angstrom": {"Cu": [[5.522, 10.347, 5.968], [0.465, 10.697, 1.974], [10.163, 6.041, 3.233], [4.419, 9.488, 7.976], [0.306, 8.962, 3.689], [7.034, 4.695, 1.154], [6.726, 4.269, 9.615], [0.857, 2.523, 4.932], [4.155, 5.101, 9.914], [8.077, 5.559, 8.106], [7.521, 9.378, 6.634], [5.908, 6.361, 10.853], [5.671, 3.201, 2.815], [0.432, 2.675, 9.362], [4.411, 0.874, 7.278], [0.7, 9.206, 6.101], [0.749, 4.987, 4.829], [0.529, 9.754, 10.861], [8.84, 10.47, 8.475], [4.795, 7.753, 6.329], [4.957, 9.257, 10.659], [8.561, 3.235, 10.925], [10.882, 7.164, 5.152], [4.035, 7.42, 9.284], [3.981, 7.73, 3.77], [6.266, 10.762, 8.882], [7.962, 6.711, 2.358], [9.142, 3.108, 8.523], [9.555, 10.846, 3.252], [4.022, 4.546, 1.384], [2.301, 2.208, 7.605], [4.88, 2.578, 5.717], [1.942, 4.598, 8.717], [7.751, 1.382, 9.695], [1.281, 8.425, 1.47], [7.483, 11.071, 4.543], [2.365, 7.103, 5.42], [2.095, 5.18, 11.116], [0.445, 3.731, 7.038], [10.084, 3.569, 3.665], [9.604, 10.396, 5.952], [3.924, 0.175, 9.538], [7.825, 10.124, 10.861], [9.096, 8.717, 4.283], [3.264, 9.587, 5.552], [3.353, 6.008, 7.416], [0.2, 9.738, 8.461], [5.594, 3.141, 0.189], [8.363, 6.537, 4.783], [9.449, 4.51, 1.59], [10.94, 4.384, 10.789], [4.325, 3.731, 7.838], [0.512, 0.074, 4.685], [4.94, 9.403, 2.035], [9.395, 1.6, 4.939], [2.218, 10.78, 7.432], [7.381, 10.305, 2.19], [5.657, 5.892, 8.095], [1.453, 6.792, 3.169], [3.393, 3.113, 3.89], [2.09, 1.134, 3.145], [7.723, 4.553, 3.505], [0.857, 6.196, 7.085], [1.453, 0.515, 9.601], [2.606, 9.65, 3.238], [6.725, 3.655, 7.203], [1.146, 1.783, 0.702], [2.273, 8.218, 7.611], [2.732, 4.174, 5.969], [5.579, 6.138, 2.547]], "Si": [[9.665, 8.803, 9.913], [7.064, 7.037, 6.556], [7.049, 2.647, 4.738], [3.302, 5.446, 3.565], [10.836, 1.647, 2.685], [5.546, 2.053, 9.027], [2.576, 9.303, 9.678], [10.392, 5.183, 8.53], [0.158, 6.279, 1.167], [2.726, 1.055, 5.492], [6.735, 8.204, 0.976], [3.728, 2.145, 1.708]], "Zr": [[7.495, 1.106, 6.96], [8.821, 6.215, 10.683], [9.627, 8.664, 1.477], [0.804, 7.125, 9.794], [9.65, 7.753, 7.403], [4.9, 0.573, 3.711], [10.026, 0.735, 10.873], [8.12, 1.98, 2.234], [6.472, 8.499, 4.08], [5.784, 0.589, 0.465], [2.866, 10.777, 0.86], [1.302, 3.991, 2.251], [3.563, 7.249, 0.96], [6.931, 8.197, 9.083], [10.884, 1.126, 7.295], [9.183, 4.303, 5.971], [3.104, 2.666, 10.258], [5.499, 5.227, 5.182]]}}, "structure_relaxed_by_dft": {"cubic_cell_side_angstrom": 11.116, "positions_angstrom": {"Cu": [[5.506, 10.184, 5.755], [0.585, 10.622, 2.016], [10.264, 5.937, 3.256], [4.371, 9.519, 7.825], [0.655, 8.89, 3.709], [7.199, 4.316, 0.945], [6.474, 3.811, 9.795], [0.702, 2.461, 4.966], [3.848, 5.355, 9.734], [7.919, 5.445, 8.372], [7.493, 9.182, 6.432], [6.071, 6.15, 10.539], [5.724, 3.206, 2.746], [0.18, 2.623, 9.513], [4.365, 0.716, 7.053], [0.572, 9.163, 6.201], [0.573, 4.9, 4.954], [0.644, 9.687, 10.9], [8.679, 10.367, 8.411], [4.851, 7.744, 6.166], [4.984, 9.566, 10.474], [8.967, 3.21, 10.689], [10.834, 7.16, 5.13], [4.12, 7.55, 9.13], [4.117, 7.188, 3.709], [6.186, 10.832, 8.764], [8.208, 6.664, 2.247], [9.068, 3.045, 8.27], [9.659, 10.82, 3.252], [3.706, 5.007, 2.539], [2.254, 2.062, 7.895], [5.07, 2.54, 5.775], [1.772, 4.594, 8.731], [7.743, 1.433, 9.57], [1.494, 8.284, 1.429], [7.569, 10.869, 4.436], [2.267, 7.602, 5.28], [2.305, 5.417, 0.462], [0.233, 3.649, 7.12], [9.987, 3.513, 3.705], [9.545, 10.361, 6.001], [3.816, 0.386, 9.424], [7.573, 10.144, 10.755], [9.207, 8.741, 4.244], [3.086, 9.952, 5.42], [3.262, 5.972, 7.098], [0.089, 9.735, 8.526], [4.82, 4.266, 0.618], [8.373, 6.6, 4.674], [9.569, 4.443, 1.537], [0.127, 4.524, 10.819], [4.219, 3.754, 7.862], [0.562, 11.115, 4.785], [5.265, 9.76, 1.744], [9.362, 1.532, 4.949], [2.113, 10.744, 7.492], [7.536, 10.491, 2.01], [5.547, 5.828, 7.998], [1.647, 6.574, 3.055], [3.441, 3.061, 4.061], [2.216, 0.986, 3.271], [7.791, 4.555, 3.377], [0.795, 6.221, 7.07], [1.368, 0.526, 9.669], [3.09, 9.319, 3.08], [6.677, 3.641, 7.28], [0.984, 1.736, 0.746], [2.229, 8.229, 7.635], [2.48, 3.742, 6.213], [5.921, 5.963, 2.302]], "Si": [[9.595, 8.782, 9.935], [7.098, 6.808, 6.529], [7.161, 2.649, 4.619], [2.843, 5.38, 4.689], [10.937, 1.558, 2.869], [5.415, 2.0, 8.752], [2.652, 9.355, 9.677], [10.338, 5.171, 8.601], [0.105, 6.33, 1.207], [2.626, 1.247, 5.601], [6.836, 8.071, 0.866], [3.678, 2.329, 1.81]], "Zr": [[7.417, 1.04, 6.811], [8.873, 6.233, 10.713], [9.669, 8.703, 1.487], [0.889, 7.121, 9.811], [9.58, 7.69, 7.433], [5.045, 0.649, 3.631], [9.926, 0.483, 10.785], [8.279, 1.986, 2.118], [6.495, 8.422, 3.786], [5.747, 1.207, 0.367], [2.985, 10.891, 0.869], [1.212, 3.85, 2.367], [4.049, 7.406, 0.866], [6.832, 8.187, 8.948], [10.772, 1.074, 7.394], [9.011, 4.407, 5.981], [2.997, 2.838, 10.374], [5.568, 5.118, 5.005]]}}, "run_times": ["tight r²SCAN relaxation in our DFT code, 6 runs (100 atoms): 24 to 85 s each on 16 vCPUs (AMD EPYC, Intel Xeon).", "r²SCAN relaxations in our DFT code at a strain of each sign, 31 runs (100 atoms): 44 to 271 s each on 16 vCPUs (AMD EPYC, Intel Xeon)."]}